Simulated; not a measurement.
{"formula": "BaLaSi2", "space_group": "Cmcm", "property": "magnetic moments under pressure", "method": {"name": "r²SCAN, from cells of slightly less and more volume with the shape and atoms relaxed, at 0 K", "program": "dft", "known_error": "In our tests of r²SCAN on three strongly magnetic metals, the net moment's fall with pressure was within 12% of the measured one in two of them, but three times too small in YFe₂, and in 29 crystals whose d ln m/d ln V was 1 or more, another meta-GGA found no magnetic order in half, and typically differed by a factor of two in the rest."}, "caution": "The crystal's structure or ground state is in some doubt; see the notes after the results.", "structure": {"cell": {"a": 4.662, "b": 15.072, "c": 6.759}, "sites": [["Ba", "4c", 0, 0.2216, 0.25], ["La", "4c", 0, 0.9518, 0.25], ["Si", "8f", 0, 0.4258, 0.5692]], "relaxed_in": "r²SCAN", "starting_structure": "a calculated one from the Materials Project"}, "values": {"log_moment_slope_with_log_volume": 1.2, "hydrostatic_bulk_modulus_GPa": 41.3}, "ground_state": {"method": "r²SCAN", "program": "dft", "energy_above_hull_meV_per_atom": 0, "magnetic_order": "antiferromagnetic"}, "notes_on_the_results": {"notes": ["With 2% less and more volume (steps of 0.02 in ln V), and the shape and atoms relaxed, in the same magnetic order, the pressure changes by +0.87 and −0.78 GPa, which is a bulk modulus of 41.3 GPa. Each 1% of volume changes a by 0.19%, b by 0.54% and c by 0.27%.", "The integral of the spin density's size, which is 0.17 μB per atom, changes by −2.54% when squeezed and by +2.25% when stretched, so d ln m/d ln V is 1.20.", "The remaining notes are on the crystal's structure and ground state.", "Only some starts reach its moments, and DFT often gives such a metal moments that the real one lacks, so this one's may not be real."]}, "run_times": {"this_property": ["r²SCAN relaxation in a fixed cell, 7 runs (16 atoms, 210 k-points, spin-polarised): from 49 s (2 steps) to 82 s (4 steps) on 16 vCPUs (AMD EPYC), summing to 7.4 min.", "r²SCAN relaxation in a fixed cell, 4 runs (16 atoms, 210 k-points, spin-polarised): from 6 s (3 steps) to 6 s (4 steps) on one H100 GPU, summing to 24 s.", "Together these used 2.0 vCPU-hours and 24 s of an H100."]}}